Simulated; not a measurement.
{"formula": "Li2UI6", "space_group": "P-31c", "property": "magnetic ground state among collinear orders", "method": {"name": "r²SCAN+rVV10", "program": "dft", "known_error": "On compounds of Ce, Yb and the actinides in our tests, it told rightly whether a magnet has a net moment or is an antiferromagnet in 29 of 41, and gave moments to 30 of 43 that have no magnetic order."}, "notes": ["The moments are spins alone, and a site's is that within a sphere whose radius is about 0.4 of its atom's shortest bond.", "The values with spin–orbit coupling rest on a further run, with no atom moved and the spins started along c. All the others leave it out.", "A partly filled 5f shell has several states in r²SCAN, and a calculation can end in one that is up to 0.1 eV per atom above the lowest, with another gap and another ranking of the magnetic orders.", "The moments on uranium are the spins alone, without the orbital moment, which opposes the spin and is usually as large or larger. The real moments on uranium, and their order, may be quite different, or they may vanish.", "r²SCAN puts the filled 5f levels of uranium too high and the empty ones too low, so the real gap may be much wider than r²SCAN's, as it was by 1.5 to 2 eV in our tests of three dioxides.", "With spin–orbit coupling a gap in r²SCAN+rVV10 is usually too narrow, so it needn't be nearer the real one than the gap without."], "caution": "Some of these results are doubtful; see the notes after them.", "structure": {"cell": {"a": 7.371, "c": 13.821}, "sites": [["Li", "2a", 0, 0, 0.25], ["Li", "2c", "1/3", "2/3", 0.25], ["U", "2d", "2/3", "1/3", 0.25], ["I", "12i", -0.0019, 0.3313, 0.6252]], "relaxed_in": "r²SCAN+rVV10", "starting_structure": "a calculated one from the Materials Project"}, "values": {"magnetic_order": "antiferromagnetic", "kind_of_order_is_decided_in_this_method": false, "net_moment_μB_per_formula_unit": 0.0, "site_moments_μB": {"U": [2.08, -2.08], "I": [0.03, -0.03]}, "with_spin_orbit": {"sizes_of_spin_moments_μB": {"U": 1.96}}, "without_it_on_the_same_k_points": {"sizes_of_spin_moments_μB": {"U": 2.08}}, "list_of_orders_from_another_structure_or_filling": [{"order": "spins opposed in 2/3 of the U–U pairs at 7.38 Å and half at 8.11 Å", "energy_meV_per_magnetic_atom": -232}, {"order": "spins opposed in 2/3 of the U–U pairs at 7.38 Å and 2/3 at 8.11 Å", "energy_meV_per_magnetic_atom": -232}, {"order": "spins opposed in 2/3 of the U–U pairs at 7.38 Å and 1/3 at 8.11 Å", "energy_meV_per_magnetic_atom": -232}, {"order": "spins opposed in none of the U–U pairs at 7.38 Å and half at 8.11 Å", "energy_meV_per_magnetic_atom": -0.1}, {"order": "parallel spins", "energy_meV_per_magnetic_atom": 0}, {"order": "the ground state's order (spins opposed in none of the U–U pairs at 7.38 Å and all at 8.11 Å)", "energy_meV_per_magnetic_atom": 3.6}]}, "ground_state": {"method": "r²SCAN+rVV10", "program": "dft", "energy_above_hull_meV_per_atom": 0}, "notes_on_the_results": {"notes": ["By their coarse meshes of k-points, the list's energies can be several meV off.", "The magnetic order is undecided, since the lowest states are too close to rank with confidence. One of them has a net moment of 2.0 μB per formula unit, and the values are for another. Spins are parallel out to 7.37 Å, and opposed in all of the U–U pairs at 8.12 Å and in all at 10.96 Å. The spins form alternating (001) layers, 6.9 Å apart. With its spins parallel, the net moment is 2.00 μB per formula unit, which counts the spin outside the spheres too.", "This is the lowest state found from nine collinear starts. The list's distances and energies, per U, are from rougher runs with fewer k-points, on the structure to which parallel spins first relaxed. With the two compared states relaxed and with the full k-points, this state lies 0.1 meV per U below parallel spins. The gap depends on the order: in r²SCAN+rVV10 and on the same k-points, another state, with a net moment of 2.0 μB per formula unit, has a gap that is 0.06 eV narrower. The list leaves out the state without moments, which lies at +1335. In the list, the states at −0.1, 0 and +3.6 are metals.", "The starting structure's symmetry leaves electrons in a partly filled degenerate level, which this order's lower symmetry splits. Parallel spins weren't found with the same distortion, so the small difference between the two may hold more than a coupling of the spins.", "Spin–orbit coupling, which the search of orders leaves out, splits an f shell's levels by itself, so the real crystal may gain nothing by distorting.", "A distortion to a lower symmetry strains the crystal by up to 0.3% and shifts atoms by up to 0.01 Å, which is averaged out in the structure that is given.", "The list is from before parallel spins gained 234 meV per U, so its differences hold much of that gain, and aren't couplings of the spins."]}}